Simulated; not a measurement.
{"formula": "Ba2V2O7", "space_group": "P-1", "property": "core-level shift in X-ray photoemission", "of": {"line": "O 1s", "reference": "IrO₂, in space group 136"}, "method": {"name": "r²SCAN without spin–orbit coupling, with a core electron taken out of one atom in a supercell of 88 atoms, and the valence electrons relaxed (ΔSCF). Our own script subtracts the reference crystal's result", "program": "VASP 6.6.1, with our DFT code and pydefect 0.10.1 for a charged supercell's images", "known_error": "In our tests on 16 lines of oxides with a gap, 11 shifts were 0.4 to 1.5 eV above the measured ones, by 1.1 on average, and the others, which were Ti's and those of the narrow-gap Bi₂O₂Se, were up to 0.8 below them."}, "notes": ["The hole leaves the supercell charged. The screening part includes a correction of +0.52 eV for its periodic images, with the electrons' permittivity of 3.3 to 3.5 that our DFT code gives in r²SCAN.", "Counted from the valence band's top, as the known error's measurements of such crystals are too, a shift tells as much of that top as of the atom's charge. Counted from the Fermi level, as most spectra are, the line would lie higher by up to that top's real distance from the conduction band. The top is r²SCAN's, whose error differs between kinds of state, so a small shift between two crystals with unlike tops may be the functional's.", "The sites of O are numbered as the structure lists them, and a value without a site is the mean over its atoms.", "A positive shift is a higher binding energy than the reference's. The initial-state part is from the level's depth in the ground state, and the screening part is positive where the hole is screened less well than in the reference. Satellites, vibrations and surfaces are left out.", "The level's depth is from the crystal's own cell, and the screening part from two runs of the supercell with the same settings, with the hole and without. There the hole's atom is a species of its own, and the others may have softer PAW files.", "The reference was calculated at its measured structure.", "The remaining notes are on the crystal's structure and ground state.", "In our tests on thirteen oxides of pentavalent V, the gap in r²SCAN was from 13% narrower than the measured one to 30% wider, and more often wider."], "caution": "The crystal's structure or ground state is in some doubt; see the notes after the results.", "structure": {"cell": {"a": 7.337, "b": 7.343, "c": 13.572, "alpha": 80.78, "beta": 87.63, "gamma": 89.58}, "sites": [["Ba", "2i", 0.0863, 0.3308, 0.1576], ["Ba", "2i", 0.229, 0.741, 0.345], ["Ba", "2i", 0.3303, 0.2845, 0.8582], ["Ba", "2i", 0.3604, 0.8704, 0.6416], ["V", "2i", 0.1575, 0.8092, 0.0842], ["V", "2i", 0.172, 0.1962, 0.4134], ["V", "2i", 0.23, 0.4011, 0.6036], ["V", "2i", 0.433, 0.8026, 0.8942], ["O", "2i", 0.0049, 0.3233, 0.9541], ["O", "2i", 0.0078, 0.1196, 0.3478], ["O", "2i", 0.0563, 0.9517, 0.1535], ["O", "2i", 0.0911, 0.2853, 0.5249], ["O", "2i", 0.0935, 0.4419, 0.701], ["O", "2i", 0.2912, 0.6626, 0.1586], ["O", "2i", 0.2951, 0.3526, 0.3358], ["O", "2i", 0.2977, 0.9228, 0.9782], ["O", "2i", 0.2992, 0.6676, 0.8361], ["O", "2i", 0.3147, 0.0165, 0.4473], ["O", "2i", 0.3127, 0.598, 0.5393], ["O", "2i", 0.3975, 0.2603, 0.6536], ["O", "2i", 0.3973, 0.3173, 0.0477], ["O", "2i", 0.4803, 0.0331, 0.1957]], "relaxed_in": "r²SCAN", "starting_structure": "a calculated one from the Materials Project"}, "values": {"binding_energy_from_the_valence_band_top_eV": 527.86, "binding_energy_shift_eV": -2.14, "initial_state_part_eV": -3.56, "screening_part_eV": 1.42, "binding_energy_from_the_valence_band_top_by_site_eV": {"O1": 527.74, "O2": 527.83, "O3": 527.67, "O4": 528.5, "O5": 527.78, "O6": 527.75, "O7": 527.88, "O8": 528.4, "O9": 527.75, "O10": 527.93, "O11": 527.62, "O12": 527.73, "O13": 527.65, "O14": 527.81}, "binding_energy_shift_by_site_eV": {"O1": -2.26, "O2": -2.17, "O3": -2.33, "O4": -1.5, "O5": -2.22, "O6": -2.25, "O7": -2.12, "O8": -1.6, "O9": -2.25, "O10": -2.07, "O11": -2.38, "O12": -2.27, "O13": -2.35, "O14": -2.19}, "initial_state_part_by_site_eV": {"O1": -3.68, "O2": -3.57, "O3": -3.69, "O4": -2.99, "O5": -3.59, "O6": -3.67, "O7": -3.49, "O8": -3.08, "O9": -3.67, "O10": -3.54, "O11": -3.8, "O12": -3.69, "O13": -3.77, "O14": -3.57}, "screening_part_by_site_eV": {"O1": 1.42, "O2": 1.4, "O3": 1.36, "O4": 1.49, "O5": 1.37, "O6": 1.42, "O7": 1.37, "O8": 1.48, "O9": 1.42, "O10": 1.47, "O11": 1.42, "O12": 1.42, "O13": 1.42, "O14": 1.38}, "counted_from": "the valence band's top", "reference_counted_from": "the Fermi level"}, "ground_state": {"method": "r²SCAN", "program": "our DFT code", "energy_above_hull_meV_per_atom": 0, "magnetic_order": "none"}, "notes_on_the_results": {"notes": ["The remaining notes are on the crystal's structure and ground state.", "Learned potentials relaxed some other structures of this formula and put them higher, and DFT didn't calculate them, so one may still be lower."]}, "run_times": {"this_property": ["Our DFT code, r²SCAN DFPT permittivity and Born charges with their ground state (44 atoms, 18 k-points): 6.8 min on 16 vCPUs (AMD EPYC).", "pydefect, image-charge correction: 3 s on 4 vCPUs (Intel Xeon).", "Its runs, timed or not, include those on its reference."]}}